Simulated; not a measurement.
{"material": "amorphous B₀.₈Sc₀.₂O₁.₅ on 4H-SiC", "family": "amorphous insulators on GaN and silicon carbide", "design": {"channel": "4H-SiC", "host": "B", "guest": "Sc", "share": 0.2, "nitrogen": 0}, "what": "one cell of amorphous B₀.₈Sc₀.₂O₁.₅", "formula": "Sc10B40O75", "method": "Quenched from the melt with the learned potential PET-MAD, which also gave the vibrations, and relaxed with its cell in r²SCAN (our DFT code). The gap with vibrations is from one snapshot, so its difference from the gap at rest is noisy. A gap is at Γ. It passes over one filled level for every 20 anions, and up to as many empty ones that are spread over fewer than ten atoms. The optical permittivity is from r²SCAN in VASP.", "check_against_measurements": {"summary": "Barriers for holes were compared with 18 photoemission values from three groups, mostly of simple oxides on GaN. A change of insulator within one group's values was 0.63 eV off, against 1.03 eV for predicting no change, but among the metal oxides alone it was hardly better than predicting no change. Barriers for electrons failed the same check (1.6 eV off, no better than no change), and oxynitrides, the interface's own dipole and the other properties are unchecked.", "properties": {"barrier for holes": {"bar": "missed, with an error in a change of 0.63 eV, where 0.5 was allowed and predicting no change gives 1.03", "least_change_taken_as_resolved": "0.65 eV"}}, "failed": {"barrier for electrons": "an error in a change of 1.63 eV, against a bar of 0.50 and 1.60 for predicting no change"}}, "known_limit": "Against 12 measured cases on GaN and SiC, ten of this method's conduction edges were within about 0.8 eV, as often high as low. MgO's was about 3 eV too low, and that of an oxide of Al and Ti 1.5 eV too high. So a change in the barrier for electrons between insulators was no better than predicting none.", "caveats": ["By our own rule, a cell is partly crystallised if its cations' strongest Bragg peak is over half a perfect crystal's. Glassy ones have 0.15 to 0.4 of it, and some lie between.", "The hybrid's gaps of these glasses can miss those of real films by about 2 eV either way. Silica's is 9.9 eV against a measured 8.9 (Afanas'ev and Stesmans, 2000), and MgO's barriers on GaN are 2.3 eV for holes and 0.1 for electrons, against a measured 1.2 and 2.8 (Supardan and colleagues, 2019)."], "quench_ps": 14.7, "partly_crystallised": false, "density_g_cm3": 1.995, "optical_permittivity_zz": 2.345, "gap_ev": {"r2scan": 5.249, "hse06": 6.706, "dielectric_dependent_pbe0": 9.197, "dielectric_dependent_pbe0_with_vibrations": 8.874}, "cations": {"B": {"anions_around": 3.075, "median_bond_angstrom": 1.373}, "Sc": {"anions_around": 5.8, "median_bond_angstrom": 2.148}}, "largest_force_left_ev_angstrom": 0.07, "structure_from_learned_potential": {"lattice_angstrom": [[12.019, 0.0, 0.0], [0.0, 12.019, 0.0], [0.0, 0.0, 12.019]], "sites_fractional": [["B", 0.8528, 0.309, 0.0589], ["O", 0.3011, 0.2433, 0.414], ["O", 0.675, 0.8894, 0.4303], ["O", 0.4765, 0.2749, 0.3306], ["B", 0.093, 0.534, 0.031], ["O", 0.9257, 0.7799, 0.7119], ["O", 0.0977, 0.1202, 0.6753], ["B", 0.9577, 0.8673, 0.0085], ["O", 0.8011, 0.0152, 0.5077], ["Sc", 0.1647, 0.9868, 0.9949], ["B", 0.3619, 0.6213, 0.6941], ["O", 0.2481, 0.8748, 0.4296], ["O", 0.6381, 0.3367, 0.2347], ["B", 0.0401, 0.5281, 0.6239], ["O", 0.135, 0.5553, 0.6852], ["B", 0.5339, 0.0496, 0.7731], ["O", 0.0862, 0.3955, 0.3525], ["O", 0.3394, 0.1615, 0.2405], ["O", 0.0647, 0.8489, 0.0628], ["O", 0.4107, 0.8364, 0.1659], ["O", 0.4529, 0.4114, 0.0146], ["B", 0.8768, 0.8872, 0.2043], ["O", 0.5779, 0.7092, 0.5886], ["Sc", 0.3631, 0.7946, 0.3087], ["O", 0.1483, 0.7716, 0.8057], ["B", 0.484, 0.3062, 0.0433], ["O", 0.9442, 0.9643, 0.6385], ["O", 0.1141, 0.5075, 0.1297], ["B", 0.1215, 0.4577, 0.4445], ["O", 0.1631, 0.9718, 0.813], ["B", 0.9916, 0.2731, 0.9207], ["B", 0.5757, 0.252, 0.2796], ["O", 0.4317, 0.048, 0.7312], ["B", 0.4098, 0.1488, 0.1492], ["B", 0.6892, 0.9125, 0.32], ["O", 0.8465, 0.6321, 0.8385], ["B", 0.2468, 0.1889, 0.4995], ["B", 0.0581, 0.155, 0.577], ["O", 0.745, 0.0615, 0.8605], ["O", 0.5964, 0.2841, 0.05], ["B", 0.5698, 0.0521, 0.2234], ["B", 0.3789, 0.8471, 0.0582], ["B", 0.5584, 0.6851, 0.6978], ["O", 0.2642, 0.8826, 0.6803], ["O", 0.55, 0.0344, 0.8862], ["B", 0.3965, 0.4837, 0.0843], ["O", 0.8016, 0.828, 0.5733], ["B", 0.0808, 0.8825, 0.1753], ["O", 0.3026, 0.6958, 0.6337], ["B", 0.6395, 0.6894, 0.8903], ["O", 0.406, 0.2265, 0.0667], ["O", 0.4308, 0.8392, 0.5852], ["O", 0.556, 0.6369, 0.9414], ["O", 0.7238, 0.7405, 0.9472], ["Sc", 0.8468, 0.0717, 0.0129], ["O", 0.2943, 0.215, 0.6122], ["B", 0.2514, 0.2767, 0.6977], ["O", 0.4827, 0.0628, 0.1513], ["B", 0.6688, 0.3334, 0.1244], ["O", 0.7929, 0.8901, 0.2774], ["O", 0.6843, 0.0409, 0.0392], ["O", 0.8711, 0.9073, 0.0921], ["B", 0.1709, 0.7098, 0.2592], ["O", 0.4234, 0.7748, 0.9786], ["B", 0.18, 0.2251, 0.8881], ["O", 0.7665, 0.3786, 0.0875], ["B", 0.3338, 0.8057, 0.6293], ["B", 0.8762, 0.0542, 0.588], ["O", 0.8499, 0.3666, 0.4396], ["O", 0.6047, 0.9492, 0.2554], ["O", 0.7776, 0.5366, 0.5409], ["O", 0.1188, 0.0064, 0.3728], ["O", 0.981, 0.8653, 0.2477], ["O", 0.6152, 0.1448, 0.2731], ["O", 0.3261, 0.5168, 0.7159], ["O", 0.1845, 0.1446, 0.9629], ["O", 0.0274, 0.1579, 0.2825], ["O", 0.1029, 0.0057, 0.1745], ["O", 0.97, 0.9634, 0.9352], ["O", 0.042, 0.4666, 0.5295], ["O", 0.0972, 0.3034, 0.8847], ["Sc", 0.0715, 0.8209, 0.3955], ["B", 0.924, 0.8458, 0.6134], ["O", 0.9249, 0.7658, 0.9519], ["Sc", 0.2787, 0.0603, 0.6963], ["B", 0.2215, 0.4822, 0.693], ["B", 0.373, 0.2251, 0.3295], ["O", 0.8266, 0.1038, 0.6911], ["O", 0.2621, 0.0621, 0.5027], ["O", 0.3057, 0.9251, 0.0222], ["Sc", 0.9898, 0.2698, 0.3956], ["Sc", 0.2195, 0.4946, 0.2677], ["O", 0.1727, 0.8223, 0.2256], ["O", 0.1246, 0.2134, 0.5018], ["O", 0.345, 0.4483, 0.177], ["O", 0.4788, 0.7469, 0.4161], ["O", 0.4617, 0.6494, 0.7405], ["O", 0.2213, 0.5039, 0.4385], ["O", 0.0853, 0.6714, 0.3194], ["O", 0.8576, 0.2048, 0.1005], ["O", 0.3963, 0.5951, 0.0539], ["B", 0.4581, 0.668, 0.9932], ["B", 0.8162, 0.4529, 0.4902], ["O", 0.1979, 0.373, 0.6819], ["O", 0.9512, 0.1426, 0.5383], ["Sc", 0.9903, 0.042, 0.7867], ["O", 0.6487, 0.6918, 0.7703], ["B", 0.4973, 0.764, 0.5226], ["O", 0.9955, 0.8084, 0.5277], ["B", 0.2163, 0.9832, 0.4332], ["B", 0.8302, 0.7137, 0.9147], ["B", 0.7595, 0.9099, 0.5051], ["B", 0.1871, 0.8662, 0.7705], ["O", 0.2725, 0.6593, 0.2583], ["O", 0.9485, 0.1721, 0.8898], ["O", 0.6271, 0.0683, 0.7045], ["O", 0.9492, 0.5693, 0.6717], ["O", 0.2597, 0.2229, 0.7994], ["B", 0.6517, 0.0434, 0.935], ["O", 0.9327, 0.3468, 0.9846], ["Sc", 0.0198, 0.6665, 0.8074], ["O", 0.0756, 0.5653, 0.9328], ["B", 0.0838, 0.0642, 0.2739], ["B", 0.7315, 0.0788, 0.7469], ["Sc", 0.8091, 0.664, 0.6681]]}, "structure_after_r2scan": {"lattice_angstrom": [[12.36, -0.159, 0.183], [-0.159, 12.08, 0.007], [0.183, 0.007, 11.613]], "sites_fractional": [["B", 0.8688, 0.2203, 0.1309], ["O", 0.2835, 0.2443, 0.3826], ["O", 0.6668, 0.8854, 0.424], ["O", 0.4789, 0.2519, 0.3897], ["B", 0.1113, 0.5333, 0.9993], ["O", 0.9104, 0.7986, 0.7156], ["O", 0.0848, 0.1113, 0.652], ["B", 0.9502, 0.8496, 0.9937], ["O", 0.7881, 0.0197, 0.4924], ["Sc", 0.178, 0.9891, 0.9952], ["B", 0.3617, 0.6269, 0.6912], ["O", 0.238, 0.8835, 0.4236], ["O", 0.67, 0.2569, 0.345], ["B", 0.0415, 0.551, 0.5921], ["O", 0.1314, 0.573, 0.66], ["B", 0.5128, 0.0735, 0.7393], ["O", 0.0767, 0.3944, 0.3286], ["O", 0.3886, 0.1803, 0.227], ["O", 0.0576, 0.8541, 0.0444], ["O", 0.3995, 0.87, 0.181], ["O", 0.5522, 0.4662, 0.1079], ["B", 0.8731, 0.8666, 0.1983], ["O", 0.5716, 0.721, 0.5783], ["Sc", 0.3455, 0.7897, 0.31], ["O", 0.1419, 0.7835, 0.7933], ["B", 0.579, 0.3592, 0.1227], ["O", 0.8945, 0.9897, 0.6562], ["O", 0.1436, 0.505, 0.0962], ["B", 0.1133, 0.452, 0.4242], ["O", 0.1569, 0.9811, 0.8095], ["B", 0.9775, 0.2353, 0.9516], ["B", 0.5733, 0.1996, 0.3616], ["O", 0.411, 0.0886, 0.7105], ["B", 0.478, 0.1786, 0.1535], ["B", 0.6924, 0.8929, 0.3093], ["O", 0.8523, 0.6172, 0.8155], ["B", 0.2289, 0.2012, 0.4802], ["B", 0.045, 0.1533, 0.5546], ["O", 0.7184, 0.0726, 0.8241], ["O", 0.6821, 0.3388, 0.1586], ["B", 0.577, 0.0341, 0.2377], ["B", 0.3859, 0.8648, 0.0651], ["B", 0.5572, 0.6842, 0.6882], ["O", 0.2698, 0.8976, 0.6786], ["O", 0.5339, 0.0038, 0.8303], ["B", 0.4529, 0.5117, 0.1348], ["O", 0.7957, 0.8351, 0.5653], ["B", 0.0732, 0.879, 0.1633], ["O", 0.3102, 0.7113, 0.6406], ["B", 0.6442, 0.6856, 0.8812], ["O", 0.5092, 0.2738, 0.097], ["O", 0.4345, 0.8547, 0.5809], ["O", 0.5557, 0.6484, 0.9385], ["O", 0.7344, 0.7188, 0.9375], ["Sc", 0.811, 0.0221, 0.9824], ["O", 0.2688, 0.2374, 0.595], ["B", 0.2249, 0.2916, 0.6878], ["O", 0.5378, 0.0851, 0.1424], ["B", 0.7283, 0.2903, 0.2495], ["O", 0.7932, 0.8548, 0.2789], ["O", 0.6651, 0.952, 0.9696], ["O", 0.8621, 0.8762, 0.0828], ["B", 0.1533, 0.7078, 0.2631], ["O", 0.4431, 0.7902, 0.9978], ["B", 0.1609, 0.2248, 0.8901], ["O", 0.8409, 0.2755, 0.2376], ["B", 0.3403, 0.821, 0.6313], ["B", 0.8505, 0.076, 0.5777], ["O", 0.8472, 0.3692, 0.4515], ["O", 0.6289, 0.9365, 0.2281], ["O", 0.7664, 0.5319, 0.5562], ["O", 0.1152, 0.0126, 0.3644], ["O", 0.9765, 0.8671, 0.24], ["O", 0.571, 0.0877, 0.3418], ["O", 0.3118, 0.5261, 0.7072], ["O", 0.1829, 0.1482, 0.9673], ["O", 0.0234, 0.1534, 0.2625], ["O", 0.1068, 0.001, 0.1634], ["O", 0.9411, 0.9359, 0.9103], ["O", 0.0371, 0.4708, 0.5118], ["O", 0.069, 0.2857, 0.8976], ["Sc", 0.0609, 0.8362, 0.397], ["B", 0.9044, 0.8712, 0.6193], ["O", 0.9296, 0.7389, 0.9456], ["Sc", 0.263, 0.0785, 0.6798], ["B", 0.2086, 0.4968, 0.6809], ["B", 0.3833, 0.2258, 0.3352], ["O", 0.7894, 0.1514, 0.6485], ["O", 0.2532, 0.0742, 0.4906], ["O", 0.3155, 0.9304, 0.0111], ["Sc", 0.9699, 0.2723, 0.3698], ["Sc", 0.2286, 0.4849, 0.2497], ["O", 0.1576, 0.8144, 0.2127], ["O", 0.1113, 0.2165, 0.479], ["O", 0.3751, 0.4562, 0.1959], ["O", 0.4645, 0.7505, 0.4098], ["O", 0.464, 0.6385, 0.7317], ["O", 0.2156, 0.4903, 0.4222], ["O", 0.0732, 0.6811, 0.3392], ["O", 0.8165, 0.1248, 0.1117], ["O", 0.4374, 0.6208, 0.102], ["B", 0.4803, 0.6876, 0.0165], ["B", 0.8079, 0.4502, 0.5043], ["O", 0.1766, 0.3892, 0.6833], ["O", 0.941, 0.1441, 0.5183], ["Sc", 0.9914, 0.036, 0.7828], ["O", 0.6484, 0.6884, 0.7579], ["B", 0.4929, 0.7747, 0.5157], ["O", 0.99, 0.8617, 0.5362], ["B", 0.2098, 0.9915, 0.4241], ["B", 0.8365, 0.6921, 0.9015], ["B", 0.751, 0.9134, 0.4958], ["B", 0.1859, 0.8784, 0.7637], ["O", 0.2507, 0.6562, 0.2551], ["O", 0.9292, 0.148, 0.8973], ["O", 0.5991, 0.1264, 0.6804], ["O", 0.9606, 0.617, 0.6212], ["O", 0.2293, 0.2313, 0.7892], ["B", 0.6331, 0.0049, 0.8779], ["O", 0.941, 0.2748, 0.0564], ["Sc", 0.0184, 0.6775, 0.7843], ["O", 0.0814, 0.5636, 0.9019], ["B", 0.0812, 0.064, 0.2613], ["B", 0.7035, 0.1191, 0.715], ["Sc", 0.8089, 0.6738, 0.6542]]}, "run_times": ["r²SCAN and HSE06 on the channel's crystal in our DFT code (8 atoms): 8 s on 16 vCPUs (Intel Xeon).", "melt, quench and vibrations of the glass with PET-MAD, 6 runs (125 atoms): 2,431 to 2,560 s each on 4 vCPUs (AMD EPYC).", "r²SCAN relaxation of the glass in our DFT code, 6 runs (125 atoms): 290 to 943 s each on 16 vCPUs (AMD EPYC).", "levels of the glass in our DFT code, once with HSE06 and twice with dielectric-dependent PBE0, 6 runs (125 atoms): 259 to 428 s each on 16 vCPUs (AMD EPYC, Intel Xeon).", "melt and quench of the insulator on the channel with PET-MAD, 10 runs (295 atoms): 760 to 7,579 s each on 16 vCPUs (AMD EPYC, Intel Xeon).", "r²SCAN relaxation of the stack in our DFT code, 10 runs (391 atoms): 190 to 588 s each on 16 vCPUs (AMD EPYC, Intel Xeon)."]}